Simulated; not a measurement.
{"material": "amorphous SiO₂/largely crystalline HfO₂ with an oxide layer of 50% Be and 50% Nb", "family": "dipole layers between amorphous silica and largely crystalline hafnia", "design": {"dopant": "Nb", "codopant": "Be", "share": 50}, "added_cations_1e14_per_cm2": {"Be": 3.63, "Nb": 3.63}, "method": "Learned potentials made this structure. NEP89 quenched the two films, and PET-MAD relaxed them, and then, with every mass set to 25 u, melted the middle of the stack at 5000 K, held it at 3200 K for 4.5 ps, cooled it to 1400 K in 9 ps and then to 100 K, and relaxed it. r²SCAN at 500 eV (PAW, Γ point, dipole correction) then relaxed it for up to 12 steps, towards 0.12 eV/Å. Atoms tagged 0 stayed where the potentials put them, and those tagged 2 moved as one body. The undoped stacks' and crystalline oxides' values were calculated beforehand in the DFT code, with the same PAW files. A threshold shift is the vacuum step of a blank, which is the same stack with a layer of HfO₂, less this stack's.", "check_against_measurements": "This method missed its check: for six elements, differences between mean shifts were 0.32 V off, where 0.25 was allowed and predicting no change gives 0.44. That supports a large change's direction, and not its size. The other quantities are unchecked. No measured shift was compared for Be. No measured shift was compared for Nb.", "limits": "There is no silicon channel, gate metal or fixed charge, and the layer was put at the interface by hand. The potentials have no explicit long-range electrostatics. PET-MAD's energies favour large dipoles more than r²SCAN's do, so it probably exaggerates differences between layers. The slab's free faces can set its gap. The melt's height is fixed by an assumed volume for each oxide, which the added thickness mostly repeats.", "note": "This is one small glass. Its step scatters from glass to glass by 0.6 to 1.2 V, depending on the layer, so only the mean of many is a prediction. A state's shares are as the DFT code divides it among the atoms, and another division would give other shares.", "zero_of_the_shifts": "The blank only adds HfO₂ to HfO₂, which should shift nothing, yet its vacuum step lies 0.26 ± 0.05 V from that of the stack with no layer, for an unknown cause. So the zero of these shifts is unsure by about that much, and those from the blank were mostly more negative than the measured ones. This layer's mean shift is negative from the blank and positive from the stack with no layer, so the calculation doesn't show which way it moves a threshold.", "threshold_shift_of_all_cells_V": {"mean": -0.103, "standard_error": 0.074, "cells": 126, "mean_from_the_stack_with_no_layer": 0.166}, "r2SCAN": {"vacuum_step_hafnia_less_silica_eV": -1.464, "slab_gap_eV": 3.43, "highest_filled_state_shares": {"O": 0.95, "Si": 0.0, "Hf": 0.03, "Be": 0.01, "Nb": 0.01}, "lowest_empty_state_shares": {"O": 0.31, "Si": 0.02, "Hf": 0.0, "Be": 0.01, "Nb": 0.65}, "threshold_shift_V": -0.539, "largest_force_left_eV_per_angstrom": 0.063, "dopants": {"Be": {"effective_coordination_number": 3.67, "oxygen_bond_angstrom": 1.617, "share_of_its_oxygens_on_Si": 0.38, "share_of_its_oxygens_on_Hf": 0.38}, "Nb": {"effective_coordination_number": 4.67, "oxygen_bond_angstrom": 1.931, "share_of_its_oxygens_on_Si": 0.53, "share_of_its_oxygens_on_Hf": 0.37}}, "Si_O_Si_bridges": 39, "oxygens_on_one_Si": 18, "O_O_bonds": 0}, "structure_from_the_learned_potentials": {"cell_angstrom": [10.5, 10.5, 29.0], "elements": "O O Si O Si Si Si O O O O Si O O O O O O O Si O Si O Si O Si Si O O Si O Si O O O O O Si O O Si O Si Si O O Si O O O O Si Si O O O Si O Si O O O O O O O O Si O Si Si O Hf O O Hf O Hf O O Hf O Hf O O O O O Hf Hf O O Hf O O O O Hf O O Hf O O O O O O O Hf Hf O O O O Hf O Hf O Hf Hf O O Hf Hf Hf O O Hf O O Hf O Hf O O O O Hf O Hf O O O O O O Be Nb Be O O Be O Nb O O Nb O Be O O O O O Nb O", "tags": "0111000110110110100101010110110110111100010001011111101100011000100111012211111112222121122112112121121111221221212222211222112122222111221121211111111111111111111111", "positions_angstrom": [[1.367, 3.552, 9.046], [0.167, 4.062, 11.422], [7.118, 4.542, 9.457], [4.837, 3.797, 12.813], [2.68, 0.043, 7.251], [1.785, 3.06, 7.55], [7.221, 2.867, 5.935], [4.401, 7.048, 17.874], [8.869, 9.504, 11.022], [1.906, 1.447, 7.483], [6.128, 9.475, 11.517], [4.943, 9.564, 12.65], [5.672, 4.278, 8.638], [1.211, 8.87, 16.262], [4.538, 5.931, 11.524], [3.459, 10.0, 8.597], [2.787, 2.77, 14.093], [0.466, 3.497, 6.625], [2.461, 7.602, 8.577], [9.45, 5.632, 15.004], [6.526, 1.433, 5.534], [2.024, 9.826, 12.62], [8.234, 2.994, 7.287], [7.36, 10.037, 10.611], [9.153, 5.465, 6.557], [5.705, 5.042, 12.208], [8.51, 2.118, 10.648], [6.089, 9.77, 6.768], [7.249, 1.126, 10.804], [5.257, 0.304, 15.552], [8.081, 5.749, 8.876], [10.275, 10.196, 10.488], [9.782, 1.22, 10.085], [5.876, 3.805, 6.148], [1.823, 10.324, 14.138], [9.331, 5.076, 13.48], [6.731, 4.846, 11.0], [1.519, 4.155, 10.554], [10.291, 7.312, 7.87], [7.688, 7.738, 7.345], [4.943, 3.433, 7.459], [5.523, 7.203, 15.397], [8.811, 6.591, 7.678], [9.366, 3.856, 6.405], [3.839, 0.305, 6.103], [3.651, 8.236, 10.676], [5.399, 0.698, 6.5], [2.659, 3.386, 11.423], [6.083, 4.666, 15.902], [6.451, 5.724, 13.451], [4.517, 8.049, 13.032], [9.805, 3.697, 12.751], [6.525, 5.996, 15.063], [5.242, 8.067, 8.558], [8.12, 3.293, 9.649], [1.898, 5.769, 10.584], [3.756, 8.474, 9.129], [8.5, 3.417, 5.015], [6.584, 8.789, 7.935], [3.541, 10.305, 12.221], [1.815, 8.193, 12.539], [1.533, 9.385, 6.955], [3.312, 3.668, 7.248], [7.314, 9.8, 8.984], [6.586, 0.534, 16.49], [0.505, 9.265, 9.347], [5.182, 1.82, 7.69], [1.188, 10.356, 15.612], [8.68, 2.73, 12.136], [3.205, 3.781, 12.914], [1.046, 8.33, 8.133], [0.88, 10.43, 11.654], [8.464, 9.602, 22.45], [4.966, 0.538, 23.977], [7.989, 2.669, 14.893], [4.97, 10.136, 18.521], [1.332, 9.529, 20.358], [5.104, 5.161, 18.49], [8.432, 9.382, 20.273], [4.967, 9.071, 20.235], [1.671, 0.126, 18.659], [10.211, 5.47, 22.169], [1.459, 4.351, 22.454], [3.214, 0.214, 22.166], [3.212, 5.462, 22.159], [10.219, 0.558, 15.536], [10.214, 0.219, 22.158], [6.885, 6.215, 18.329], [10.173, 3.122, 19.886], [6.713, 6.938, 23.551], [1.461, 0.536, 23.978], [5.173, 6.471, 20.196], [6.665, 2.697, 16.327], [1.459, 2.978, 23.928], [8.584, 1.953, 17.28], [0.0, 2.9, 13.972], [4.958, 2.98, 23.932], [8.86, 5.76, 18.096], [3.211, 2.936, 21.972], [6.584, 3.621, 18.166], [6.923, 2.739, 19.929], [8.46, 5.79, 23.985], [4.385, 9.73, 16.442], [1.472, 4.111, 20.448], [3.106, 5.328, 19.218], [1.227, 1.96, 19.284], [10.212, 8.193, 21.971], [6.712, 8.191, 21.968], [6.842, 7.727, 19.838], [10.213, 6.94, 23.556], [4.963, 5.788, 23.973], [8.392, 4.144, 20.29], [10.214, 2.943, 21.97], [1.323, 6.916, 19.951], [3.214, 6.935, 23.547], [3.213, 8.187, 21.963], [10.214, 1.686, 23.552], [6.714, 0.219, 22.16], [6.714, 1.684, 23.556], [3.105, 3.022, 19.688], [8.721, 1.631, 19.85], [8.464, 0.536, 23.978], [1.463, 9.601, 22.45], [3.213, 1.685, 23.556], [10.224, 8.263, 19.742], [5.021, 3.749, 20.206], [8.462, 8.232, 23.924], [3.35, 7.417, 19.925], [4.962, 8.23, 23.921], [8.465, 2.978, 23.926], [4.962, 4.347, 22.453], [6.714, 5.466, 22.162], [8.463, 4.353, 22.456], [10.177, 9.994, 18.412], [4.755, 1.889, 15.689], [10.494, 4.762, 18.724], [1.465, 8.23, 23.922], [4.964, 9.601, 22.45], [6.343, 0.987, 19.173], [8.219, 0.156, 18.496], [1.465, 5.789, 23.98], [8.723, 6.855, 19.905], [6.708, 2.94, 21.975], [1.858, 6.79, 17.295], [3.58, 1.032, 19.198], [8.085, 6.499, 15.334], [4.45, 7.454, 14.392], [9.714, 2.402, 15.692], [1.427, 5.427, 19.38], [3.039, 9.014, 18.488], [9.304, 4.557, 16.256], [2.046, 5.921, 14.752], [0.382, 6.419, 15.185], [3.173, 7.857, 16.729], [3.74, 3.39, 17.754], [9.882, 7.374, 17.679], [2.762, 3.044, 16.033], [0.949, 2.933, 16.483], [0.534, 7.396, 16.556], [6.803, 9.084, 18.322], [2.098, 0.709, 16.669], [3.004, 7.246, 14.924], [2.552, 5.326, 13.23], [5.468, 10.311, 14.021], [2.922, 6.843, 11.757], [2.687, 4.8, 15.714]]}, "structure_after_r2SCAN": {"cell_angstrom": [10.5, 10.5, 29.0], "elements": "O O Si O Si Si Si O O O O Si O O O O O O O Si O Si O Si O Si Si O O Si O Si O O O O O Si O O Si O Si Si O O Si O O O O Si Si O O O Si O Si O O O O O O O O Si O Si Si O Hf O O Hf O Hf O O Hf O Hf O O O O O Hf Hf O O Hf O O O O Hf O O Hf O O O O O O O Hf Hf O O O O Hf O Hf O Hf Hf O O Hf Hf Hf O O Hf O O Hf O Hf O O O O Hf O Hf O O O O O O Be Nb Be O O Be O Nb O O Nb O Be O O O O O Nb O", "tags": "0111000110110110100101010110110110111100010001011111101100011000100111012211111112222121122112112121121111221221212222211222112122222111221121211111111111111111111111", "positions_angstrom": [[1.367, 3.552, 9.046], [0.317, 3.919, 11.464], [7.148, 4.514, 9.451], [4.967, 3.599, 12.767], [2.68, 0.043, 7.251], [1.785, 3.06, 7.55], [7.221, 2.867, 5.935], [5.053, 6.816, 17.822], [8.922, 9.489, 11.022], [1.906, 1.447, 7.483], [6.195, 9.423, 11.431], [5.061, 9.538, 12.586], [5.672, 4.278, 8.638], [1.726, 8.625, 16.297], [4.707, 5.887, 11.772], [3.459, 10.0, 8.597], [2.97, 2.526, 14.052], [0.466, 3.497, 6.625], [2.461, 7.602, 8.577], [9.776, 5.445, 15.136], [6.526, 1.433, 5.534], [2.157, 9.713, 12.601], [8.234, 2.994, 7.287], [7.43, 10.031, 10.591], [9.153, 5.465, 6.557], [5.855, 4.873, 12.29], [8.575, 2.119, 10.673], [6.089, 9.77, 6.768], [7.322, 1.114, 10.818], [5.453, 0.178, 15.455], [8.081, 5.749, 8.876], [10.337, 10.177, 10.528], [9.869, 1.218, 10.161], [5.876, 3.805, 6.148], [2.11, 10.153, 14.141], [9.676, 4.871, 13.623], [6.791, 4.797, 11.003], [1.641, 4.052, 10.572], [10.291, 7.312, 7.87], [7.688, 7.738, 7.345], [4.943, 3.433, 7.459], [5.798, 7.063, 15.341], [8.811, 6.591, 7.678], [9.366, 3.856, 6.405], [3.839, 0.305, 6.103], [3.696, 8.078, 10.654], [5.399, 0.698, 6.5], [2.792, 3.215, 11.368], [6.348, 4.577, 16.126], [6.667, 5.4, 13.573], [4.679, 8.045, 13.022], [9.989, 3.514, 12.801], [6.824, 5.814, 15.15], [5.242, 8.067, 8.558], [8.17, 3.273, 9.647], [2.068, 5.649, 10.618], [3.756, 8.474, 9.129], [8.5, 3.417, 5.015], [6.584, 8.789, 7.935], [3.644, 10.223, 12.123], [1.934, 8.08, 12.56], [1.533, 9.385, 6.955], [3.312, 3.668, 7.248], [7.314, 9.8, 8.984], [6.715, 0.36, 16.497], [0.505, 9.265, 9.347], [5.182, 1.82, 7.69], [1.582, 10.104, 15.653], [8.734, 2.738, 12.159], [3.332, 3.57, 12.877], [1.046, 8.33, 8.133], [0.961, 10.321, 11.697], [9.155, 9.279, 22.424], [5.657, 0.215, 23.951], [8.281, 2.523, 14.954], [5.657, 9.862, 18.382], [2.041, 9.194, 20.327], [5.732, 4.931, 18.422], [9.089, 9.098, 20.272], [5.665, 8.812, 20.162], [2.346, -0.201, 18.626], [10.902, 5.147, 22.143], [2.15, 4.028, 22.428], [3.905, -0.109, 22.14], [3.903, 5.138, 22.133], [10.583, 0.26, 15.611], [10.905, -0.104, 22.132], [7.526, 5.961, 18.362], [10.909, 2.81, 19.87], [7.405, 6.614, 23.525], [2.153, 0.213, 23.952], [5.81, 6.215, 20.18], [6.989, 2.47, 16.357], [2.15, 2.655, 23.902], [8.944, 1.583, 17.23], [0.193, 2.544, 13.892], [5.65, 2.657, 23.906], [9.477, 5.368, 18.332], [3.902, 2.613, 21.946], [7.188, 3.362, 18.16], [7.581, 2.443, 19.888], [9.152, 5.467, 23.958], [4.701, 9.49, 16.288], [2.19, 3.805, 20.426], [3.773, 5.085, 19.165], [1.915, 1.624, 19.291], [10.903, 7.87, 21.945], [7.404, 7.868, 21.942], [7.46, 7.472, 19.817], [10.904, 6.617, 23.53], [5.654, 5.465, 23.947], [9.089, 3.884, 20.169], [10.905, 2.62, 21.944], [1.978, 6.593, 19.958], [3.905, 6.612, 23.521], [3.904, 7.864, 21.937], [10.905, 1.363, 23.526], [7.406, -0.104, 22.134], [7.405, 1.361, 23.53], [3.799, 2.697, 19.636], [9.415, 1.373, 19.826], [9.155, 0.214, 23.952], [2.154, 9.278, 22.424], [3.904, 1.362, 23.53], [10.892, 7.926, 19.748], [5.683, 3.44, 20.179], [9.153, 7.909, 23.898], [3.996, 7.152, 19.876], [5.653, 7.906, 23.895], [9.156, 2.655, 23.9], [5.653, 4.024, 22.427], [7.405, 5.143, 22.136], [9.154, 4.03, 22.43], [10.849, 9.688, 18.438], [5.015, 1.771, 15.565], [11.236, 4.422, 18.689], [2.156, 7.907, 23.896], [5.655, 9.278, 22.424], [7.007, 0.688, 19.183], [8.92, -0.153, 18.559], [2.156, 5.466, 23.954], [9.342, 6.577, 20.026], [7.399, 2.616, 21.949], [2.474, 6.55, 17.282], [4.264, 0.729, 19.093], [8.382, 6.304, 15.343], [4.757, 7.257, 14.26], [10.07, 2.111, 15.692], [2.13, 5.119, 19.361], [3.716, 8.729, 18.426], [9.646, 4.358, 16.37], [2.346, 5.664, 14.763], [0.742, 6.19, 15.289], [3.801, 7.563, 16.638], [4.224, 3.086, 17.69], [10.487, 7.02, 17.814], [3.124, 2.782, 15.992], [1.254, 2.674, 16.418], [1.075, 7.127, 16.636], [7.496, 8.83, 18.245], [2.525, 0.521, 16.633], [3.362, 6.936, 14.838], [2.647, 5.076, 13.223], [5.671, 10.304, 13.9], [3.046, 6.724, 11.823], [3.041, 4.532, 15.698]]}, "run_times": ["melt and quench of 2 cells with the learned potential PET-MAD, 64 runs (166 atoms): 3,505 to 8,430 s each on 4 vCPUs (AMD EPYC).", "r²SCAN relaxation, 128 runs (166 atoms): 115 to 928 s each on 16 vCPUs (AMD EPYC, Intel Xeon).", "HSE06 single point, 4 runs (166 atoms): 408 to 660 s each on 16 vCPUs (AMD EPYC, Intel Xeon)."]}